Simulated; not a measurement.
{"formula": "NaTbS2", "space_group": "R-3m", "property": "phonon spectrum", "method": {"name": "harmonic phonons by finite displacements in r²SCAN", "program": "Our DFT code for the forces and phonopy 4.13 for the interpolation, with our own scripts for the force constants and sums", "known_error": "In our tests of r²SCAN on insulators without moments, the highest optical frequency at Γ, without any longitudinal shift, was typically 1.3% from the measured one (91 crystals) and the entropy at 298 K 1.2% (62), with nine in ten within about 6 and 4%, but one soft polar mode was 30% too low."}, "notes": ["The force constants are from frozen waves at 8 distinct wavevectors, on a superlattice that is at least 15 Å across.", "The LO–TO splitting is from Born charges and ε∞ found by perturbation theory in our DFT code with r²SCAN.", "The optical frequencies at Γ are without the shift of the longitudinal modes.", "The sums over the modes are given whether or not the crystal survives to each temperature, and leave out anharmonicity and thermal expansion.", "The sums also lack the part of the 4f electrons that are held in the core.", "An instability between the calculated wavevectors could be missed, as could a weak one to a uniform strain.", "The Debye temperature is that of a Debye spectrum with the same mean frequency, and can lie far from the usual one, which rests on the sound waves.", "The dispersion's lines are in the reciprocal axes of the conventional cell, and run from Γ up to the wave that doubles the primitive cell. A point with * is interpolated, which is least sure for the lowest branches, and can make a real mode imaginary. At ζ = 0 the longitudinal modes have their shift for that direction.", "Wavevectors q are in the reciprocal axes of the conventional cell.", "Our tests of these vibrations against measurement had no crystal with a partly filled 4f shell in the core.", "The remaining notes are on the crystal's structure and ground state.", "Tb is calculated as trivalent, with its 4f electrons held in the core, so their moment and levels are left out. Its PAW file is pslibrary's, regenerated with an added f projector that was set by agreement with VASP.", "The gap in r²SCAN is usually too narrow, but the 4f levels that are left out, above all Pr's and Tb's, can really lie inside a wide gap, and make the real one narrower still."], "caution": "The crystal's structure or ground state is in some doubt; see the notes after the results.", "structure": {"cell": {"a": 3.99, "c": 19.867}, "sites": [["Na", "3a", 0, 0, 0], ["Tb", "3b", 0, 0, 0.5], ["S", "6c", 0, 0, 0.2431]], "relaxed_in": "r²SCAN", "starting_structure": "a calculated one from the Materials Project"}, "values": {"has_imaginary_modes": false, "highest_frequency_cm-1": 311, "optical_frequencies_at_gamma_cm-1": [119, 119, 182, 185, 185, 219, 219, 241, 278], "highest_longitudinal_frequency_at_gamma_cm-1": 311, "frequencies_at_zone_boundary_cm-1": {"q = (0, 0, 3/2)": [41, 41, 69, 116, 116, 179, 179, 187, 223, 223, 295, 296], "q = (0, 1/2, 1)": [72, 84, 120, 127, 157, 186, 209, 215, 216, 229, 252, 286], "q = (1/2, 0, 1/2)": [80, 85, 127, 142, 157, 165, 202, 222, 232, 233, 243, 285]}, "dispersion_cm-1": {"(ζ, 0, 0)": {"ζ = 0": [0, 0, 0, 119, 120, 182, 185, 219, 219, 241, 278, 311], "ζ = 3/8*": [77, 80, 126, 127, 159, 164, 198, 216, 223, 243, 250, 292], "ζ = 3/4": [57, 64, 98, 123, 147, 174, 198, 215, 217, 237, 268, 283], "ζ = 9/8*": [49, 53, 68, 117, 126, 179, 183, 216, 218, 222, 282, 297], "ζ = 3/2": [72, 84, 120, 127, 157, 186, 209, 215, 216, 229, 252, 286]}, "(ζ, ζ, 0)": {"ζ = 0": [0, 0, 0, 119, 120, 182, 185, 219, 219, 241, 278, 311], "ζ = 1/6*": [64, 75, 109, 129, 143, 168, 202, 215, 222, 241, 260, 295], "ζ = 1/4": [77, 100, 121, 140, 159, 165, 211, 220, 232, 242, 243, 281], "ζ = 1/3*": [77, 118, 118, 156, 158, 159, 216, 221, 225, 243, 245, 277], "ζ = 1/2": [72, 84, 120, 127, 157, 186, 209, 215, 216, 229, 252, 286]}, "(0, 0, ζ)": {"ζ = 0": [0, 0, 0, 119, 119, 185, 185, 211, 219, 219, 278, 304], "ζ = 3/8*": [16, 16, 25, 119, 119, 184, 184, 207, 220, 220, 281, 304], "ζ = 3/4*": [29, 29, 47, 117, 117, 182, 182, 199, 221, 221, 286, 302], "ζ = 9/8*": [38, 38, 63, 117, 117, 180, 180, 191, 222, 222, 291, 299], "ζ = 3/2": [41, 41, 69, 116, 116, 179, 179, 187, 223, 223, 295, 296]}}, "density_of_states": {"bin_width_cm-1": 20, "percent_of_modes": [0, 1, 3, 9, 5, 5, 11, 8, 8, 3, 14, 15, 7, 3, 7, 1]}, "mean_frequency_cm-1": 178, "mean_frequency_by_element_cm-1": {"Na": 150, "Tb": 109, "S": 225}, "debye_temperature_of_the_mean_frequency_K": 341, "widest_gap_cm-1": 0, "zero_point_energy_meV_per_atom": 33.0, "vibrational_free_energy_meV_per_atom": {"50 K": 33, "100 K": 29, "200 K": 12, "298 K": -17, "600 K": -146, "1000 K": -377}, "vibrational_entropy_J_per_K_mol_atoms": {"50 K": 3.0, "100 K": 10.2, "200 K": 23.1, "298 K": 32.1, "600 K": 48.9, "1000 K": 61.5}, "isochoric_heat_capacity_J_per_K_mol_atoms": {"50 K": 6.2, "100 K": 14.9, "200 K": 21.5, "298 K": 23.3, "600 K": 24.5, "1000 K": 24.8}, "isochoric_specific_heat_at_298_K_J_per_g_K": 0.379, "mean_on_site_force_constant_N_per_m": {"Na": 32, "Tb": 142, "S": 100}, "rms_displacement_along_one_axis_at_298_K_Å": {"Na": 0.131, "Tb": 0.085, "S": 0.089}, "rms_displacement_along_one_axis_at_0_K_Å": {"Na": 0.072, "Tb": 0.035, "S": 0.051}, "rms_displacement_by_axis_at_298_K_Å": {"Na": {"c": 0.122, "perpendicular to c": 0.136}, "Tb": {"c": 0.098, "perpendicular to c": 0.078}, "S": {"c": 0.093, "perpendicular to c": 0.087}}}, "ground_state": {"method": "r²SCAN", "program": "our DFT code", "energy_above_hull_meV_per_atom": 0, "magnetic_order_without_4f_moments": "none"}, "notes_on_the_results": {"notes": ["The zone's boundary is listed only where a wave doubles the cell. The softest mode there has 79% of its kinetic energy on Tb and 21% on S, and moves the atoms mostly perpendicular to c. Tb moves furthest.", "The spectrum has no gap wider than 6 cm⁻¹.", "The remaining notes are on the crystal's structure and ground state.", "Learned potentials relaxed some other structures of this formula and put them higher, and DFT didn't calculate them, so one may still be lower."]}, "run_times": {"this_property": ["Our DFT code, r²SCAN single point, 19 runs: from 8 s (4 atoms, 256 k-points) to 28 s (8 atoms, 128 k-points) on 4 vCPUs (AMD EPYC), summing to 6.1 min.", "Our DFT code, r²SCAN single point, 15 runs (16 atoms, 64 k-points): 10 to 26 s each on 16 vCPUs, summing to 3.5 min.", "Our DFT code, r²SCAN DFPT permittivity and Born charges with their ground state (4 atoms, 108 k-points, 256-point k-mesh for the field's response in a reduced basis, 400-point k-mesh for the sum of the electric susceptibility): 60 s on 4 vCPUs (AMD EPYC).", "phonopy, phonon spectrum and thermal properties from given force constants (4 atoms): 2 s on 4 vCPUs (AMD EPYC).", "phonopy, phonon density of states from given force constants (4 atoms): 2 s on 4 vCPUs (AMD EPYC).", "phonopy, phonon dispersion from given force constants (4 atoms): 2 s on 4 vCPUs (AMD EPYC).", "Together these used 85 vCPU-minutes."]}}